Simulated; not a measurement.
{"formula": "Tl3V5O14", "space_group": "P31m", "property": "band gap under pressure", "method": {"name": "r²SCAN, from cells of slightly less and more volume with the shape and atoms relaxed, at 0 K", "program": "dft", "known_error": "In our tests of r²SCAN on nine mostly stiff crystals without moments, the gap's dE/d ln V was on average 1.0 eV from the measured one and its dE/dP 7 meV per GPa, though a soft crystal's error per GPa can be many times that."}, "notes": ["The slopes leave out spin–orbit coupling, which can change them.", "The remaining notes are on the crystal's structure and ground state.", "In our tests on thirteen oxides of pentavalent V, the gap in r²SCAN was from 13% narrower than the measured one to 30% wider, and more often wider."], "values": {"gap_slope_with_pressure_meV_per_GPa": -146, "gap_slope_with_log_volume_eV": 3.8, "least_direct_gap_slope_with_log_volume_eV": 3.64, "hydrostatic_bulk_modulus_GPa": 26.0}, "structure": {"cell": {"a": 8.685, "c": 5.183}, "sites": [["Tl", "3c", 0.3889, 0, 0], ["V", "2b", "1/3", "2/3", 0.4713], ["V", "3c", 0.7719, 0, 0.4792], ["O", "2b", "1/3", "2/3", 0.7857], ["O", "3c", 0.1676, 0, 0.409], ["O", "3c", 0.7539, 0, 0.7856], ["O", "6d", 0.1688, 0.7072, 0.3558]], "relaxed_in": "r²SCAN", "starting_structure": "a measured one from the Crystallography Open Database"}, "ground_state": {"method": "r²SCAN", "program": "dft", "energy_above_hull_meV_per_atom": 0, "band_gap_eV": 2.09, "band_gap_with_spin_orbit_eV": 2.07, "magnetic_order": "none"}, "notes_on_the_results": {"notes": ["With 2% less and more volume (steps of 0.02 in ln V), and the shape and atoms relaxed, the pressure changes by +0.54 and −0.50 GPa, which is a bulk modulus of 26.0 GPa. Each 1% of volume changes a by 0.01% and c by 0.99%.", "The r²SCAN gap changes by −75 meV when squeezed and by +77 meV when stretched, so dE/d ln V is 3.80 eV and dE/dP is −146.2 meV per GPa.", "The least direct gap changes by −72 meV when squeezed and by +74 meV when stretched, so its dE/d ln V is 3.64 eV and its dE/dP is −140.0 meV per GPa."]}, "run_times": {"this_property": ["r²SCAN relaxation in a fixed cell, 5 runs (22 atoms, 175 k-points): from 19 s (1 step) to 53 s (7 steps) on 16 vCPUs (AMD EPYC), summing to 2.7 min.", "r²SCAN single point with band energies, 3 runs (22 atoms, 45 k-points, bands at 35 k-points): 12 to 14 s each on 16 vCPUs (AMD EPYC), summing to 39 s.", "Together these used 54 vCPU-minutes."]}}